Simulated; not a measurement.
{"step": "CH3CHC(O)CHCCC* → CH2CHC(O)CHCCC* + H*", "face": "Ir(211)", "about": "Part of a network of reactions for the thermal atomic layer deposition of Ir on itself. The slab was cut from the crystal at rev-vdW-DF2's lattice (a = 3.859 Å), and is 8.5 Å thick, with its lowest 50% of atoms held. It has (111) terraces three atoms wide, between (100) steps. In rev-vdW-DF2's tests of this slab with Cl, CO and an adatom, a finer k-mesh than the energies' moved an energy of adsorption by up to 0.008 eV (0.4%), a wider cell (where the site was the same) by 0.009 eV (0.5%), and more held layers by 0.02 eV (1.2%), where the percentages are of those energies' mean size.", "method": "Plane-wave PAW DFT in our DFT code. rev-vdW-DF2 made the structures and vibrations, from starts that learned potentials proposed, and r²SCAN+rVV10, optB88-vdW and RPBE are single points on those structures. optB88-vdW is close kin to rev-vdW-DF2, so their agreement shows little, and RPBE has no dispersion, so it binds large fragments too weakly. A star marks what is adsorbed. Each fragment is alone in its cell on a clean face, where a film that grows is crowded and rough. Energies are electronic, with no zero-point energy unless they say so. The slab is Ir72, with its lowest 36 atoms held, in a cell of 1.09 nm² by 25 Å, with a dipole correction. Its k-mesh is 2×2 shifted for structures and 3×3 shifted for energies, which are extrapolated from a Gaussian smearing of 0.2 eV. Each energy had a search for lower electronic states. rev-vdW-DF2's also tested for a magnet, and the other methods have spin only where it found one. Wavenumbers are with the slab held still, so by the reduced mass the stretch of a bond to one of its atoms is too low, by up to about half where that atom is much the lighter. Reactants and products are each at their lowest found, and apart, from runs that aren't among those timed here. Atoms count as bonded within 1.22 times the sum of their covalent radii plus 0.1 Å, and hollows of different stacking aren't told apart.", "search": "The learned potential PET-MAD began 18 scans and 40 guesses with the bonds half made, and refined the lowest, which it also tried at 24 other places. Another learned potential climbed from 32 copies of the lowest tops. DFT tried 2 of the lowest paths, and a lower one may exist. Moves between sites and conformers are taken to be faster than the step. One calculator jumped between all these structures, which is the likely cause of any warning on its trajectory's energy.", "known_errors": ["Against 15 barriers of small molecules on Ru, Rh, Ir and NiAl, derived from measurements (three are those of functionals that match molecular beams, one of them RPBE), the mean absolute error was 0.41 eV (46% of the mean size) in rev-vdW-DF2, 0.50 (55%) in r²SCAN+rVV10, 0.35 (39%) in optB88-vdW and 0.16 (18%) in RPBE. On average rev-vdW-DF2 put the 7 from the gas 0.56 eV (77%) too low, the 5 splittings on the surface 0.29 eV (31%) too low and the 3 recombinations 0.28 eV (22%) too high. In rev-vdW-DF2, 29 differences between them of over 0.2 eV (0.87 on average) were 58% off, and 86% had the right sign. So rev-vdW-DF2 missed our pass mark (0.2 eV and 25%, with differences under 50% off and 85% right in sign). RPBE met it. Trends between faces are barely tested. No measured case had a halogen, a precursor or a large ligand, or was on Mo or a silicide.", "A random 162 steps were searched again on PET-MAD alone, about three times as hard and from another seed. In rev-vdW-DF2 its top was over 0.1 eV lower (about 14% of a typical barrier) in 24, and that much higher in 11. Only 10 of the lower ones were converged saddles that lead to the products, and those were at most 0.5 eV lower.", "As a test of the program alone, VASP made r²SCAN+rVV10 single points on the same structures for 1099 steps of smaller fragments without spin. Its barriers differed from our DFT code's by a mean 0.004 eV (0.6% of their mean size), and by at most 0.03."], "outcome": "The top is a saddle that was converged on DFT's forces, with a negative curvature along its mode. DFT relaxations from its two sides gave the structures before and after it. Those could stop at 0.05 eV/Å, so either may be a shelf and no true minimum.", "top_above_the_reactants_eV": {"rev-vdW-DF2": 0.53, "r²SCAN+rVV10": 0.43, "optB88-vdW": 0.63, "RPBE": 0.75, "range": "0.32 eV, 55% of their mean size (0.20 eV without RPBE)"}, "reaction_energy_eV": {"rev-vdW-DF2": -0.51, "r²SCAN+rVV10": -0.69, "optB88-vdW": -0.43, "RPBE": -0.29, "range": "0.40 eV, 83% of their mean size (0.26 eV without RPBE)", "signs": "agree"}, "rates": {"about": "By transition-state theory, at kT/h over the highest in free energy of the top and the two sides, with no tunnelling, diffusion or count of equivalent paths. Where two fragments meet, a constant is per site, and is to be multiplied by both coverages. The adsorbate's atoms vibrate harmonically on a rigid slab, with imaginary modes and those under 50 cm⁻¹ raised to that, which understates the entropy of what is loosely bound.", "°C": [200, 300, 400], "forward": {"rev-vdW-DF2_zero_point_change_to_the_top_eV": -0.13, "rev-vdW-DF2_prefactor_over_the_top_at_300_°C_per_s": "2.6e+12", "log10_rate_constant_per_s": {"rev-vdW-DF2": [8.1, 8.9, 9.4], "r²SCAN+rVV10": [9.1, 9.7, 10.1], "optB88-vdW": [7.0, 8.0, 8.7], "RPBE": [5.7, 6.9, 7.8], "range": [3.4, 2.8, 2.3], "range_without_RPBE": [2.1, 1.7, 1.4]}}, "backward": {"rev-vdW-DF2_zero_point_change_to_the_top_eV": -0.02, "rev-vdW-DF2_prefactor_over_the_top_at_300_°C_per_s": "8.9e+12", "log10_rate_constant_per_s": {"rev-vdW-DF2": [2.0, 4.0, 5.3], "r²SCAN+rVV10": [1.1, 3.2, 4.7], "optB88-vdW": [1.7, 3.7, 5.1], "RPBE": [2.0, 3.9, 5.3], "range": [0.9, 0.8, 0.6], "range_without_RPBE": [0.9, 0.8, 0.6]}}}, "in_rev-vdW-DF2": {"apart": {"CH3CHC(O)CHCCC*": "C to 2 Ir (×3); C to 1 Ir (×3); O to 1 Ir", "CH2CHC(O)CHCCC*": "C to 2 Ir (×2); C to 1 Ir (×4); O to 1 Ir", "H*": "H to 2 Ir"}, "along_the_path": {"before": {"eV_against_the_top_on_the_structures_mesh": -0.52, "parting_C10–H12_Å": 1.1, "bonded": "C to 2 Ir (×3); C to 1 Ir (×3); O to 1 Ir"}, "top": {"eV_against_the_top_on_the_structures_mesh": 0.0, "parting_C10–H12_Å": 1.44, "bonded": "C to 2 Ir (×2); C to 1 Ir (×5); O to 1 Ir; H to 1 Ir"}, "after": {"eV_against_the_top_on_the_structures_mesh": -0.39, "parting_C10–H12_Å": 2.16, "bonded": "C to 2 Ir (×2); C to 1 Ir (×5); O to 1 Ir; H to 2 Ir"}}, "at_the_top": {"bonds_to_the_slab_Å": {"C1–Ir(s)": [1.94, 2.02], "C2–Ir(s)": [2.05], "C3–Ir(s)": [2.06, 2.32], "C4–Ir(s)": [2.22], "C6–Ir(s)": [2.47], "O7–Ir(s)": [2.08], "C8–Ir(s)": [2.12], "C10–Ir(s)": [2.27], "H12–Ir(s)": [1.74]}, "own_bonds_Å": {"C1–C2": 1.39, "C2–C3": 1.41, "C3–C4": 1.43, "C4–C6": 1.49, "C6–O7": 1.32, "C6–C8": 1.45, "C8–C10": 1.46}, "bader_charge_e": -0.87, "bader_charges_e": {"C1": -0.29, "C2": -0.21, "C3": -0.16, "C4": -0.06, "C6": 0.68, "O7": -1.04, "C8": -0.09, "C10": -0.08}, "work_function_eV": {"clean": 5.53, "with_it": 4.76}, "d_band_centre_of_the_bonded_atoms_when_clean_eV": -2.05, "largest_move_of_a_slab_atom_Å": 0.25, "wavenumbers_cm-1": "740i 106 136 185 211 293 314 361 368 394 409 425 431 491 505 532 611 628 647 790 828 856 907 943 1042 1099 1136 1138 1160 1261 1314 1369 1408 1465 1692 3007 3043 3086 3100", "structure_Å": "C1 0.00 0.00 0.83; C2 0.24 1.34 0.54; C3 0.71 2.63 0.88; C4 0.11 3.75 1.54; H5 -0.86 3.63 2.02; C6 0.91 4.94 1.91; O7 0.30 6.10 2.02; C8 2.32 4.82 2.21; H9 2.72 3.88 2.58; C10 3.14 6.02 2.13; H11 4.17 5.93 2.51; H12 3.51 6.43 0.81; H13 2.65 6.97 2.37; Ir(s) 0.35 -1.76 0.10; Ir(s) -1.87 -0.11 0.07; Ir(s) -0.34 1.64 -1.41; Ir(s) -0.04 4.23 -0.63; Ir(s) 2.18 2.54 -0.57; Ir(s) 2.61 5.11 0.12; Ir(s) 0.27 6.84 0.08"}}, "run_times": ["a search for a fragment's poses with the learned potential PET-MAD (85 atoms): 1,492 s on 16 vCPUs (Intel Xeon).", "a search for a step's saddles with the learned potential PET-MAD (85 atoms): 964 s on 16 vCPUs (Intel Xeon).", "rev-vdW-DF2 search for a saddle and its ends in our DFT code, with the learned potential PET-MAD choosing the steps (85 atoms): 1,422 s on 16 vCPUs (Intel Xeon).", "rev-vdW-DF2 relaxation of a slab in our DFT code (72 atoms): 37 s on 16 vCPUs (AMD EPYC).", "rev-vdW-DF2 single point on a slab in our DFT code, with a search for lower electronic states, 3 runs (72 to 85 atoms): 23 to 472 s each on 16 vCPUs (AMD EPYC, Intel Xeon).", "r²SCAN+rVV10 single point on a slab in our DFT code, with a search for lower electronic states, 2 runs (72 to 85 atoms): 120 to 402 s each on 16 vCPUs (AMD EPYC, Intel Xeon).", "optB88-vdW single point on a slab in our DFT code, with a search for lower electronic states, 2 runs (72 to 85 atoms): 48 to 58 s each on 16 vCPUs (AMD EPYC).", "RPBE single point on a slab in our DFT code, with a search for lower electronic states, 2 runs (72 to 85 atoms): 37 to 69 s each on 16 vCPUs (AMD EPYC, Intel Xeon).", "searches for saddles and their ends with a learned potential, and not DFT (85 atoms): 24 s on one shared H100.", "rev-vdW-DF2 force constants of an adsorbate by finite differences in our DFT code, 3 runs (85 atoms): 438 to 1,082 s each on 16 vCPUs (AMD EPYC, Intel Xeon)."]}